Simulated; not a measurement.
{"property": "migration barrier of a dopant or an impurity", "host": "BN", "host_structure": "zinc-blende", "guest": "Al", "defect": "interstitial Al", "charge": 1, "unpaired_electrons": 0, "choice_of_charge": "A rough first look in r²SCAN tried the charges +3 and +1. This one was taken as the lowest of those over part of the gap. It needn't be the stable one at a given Fermi level.", "definition": "The highest point of the lowest path that was found on which the guest can travel without end in at least one direction, counted from the defect's lowest form (a form is a relaxed local minimum), at a fixed charge and spin. As for diffusion in equilibrium, the path needn't pass through that form, though a guest that starts there has to get out of it first. The guest may take a host atom's site while that atom stays beside it (within 3.3 Å for the lowest form, unless the path has a lower one, and about 4.7 Å on the way, or 0.3 Å more in the larger cell). It leaves out the energy to form the defect, and any trapping at others.", "method": "Plane-wave PAW DFT in our DFT code, on the host's r²SCAN lattice, with the supercell fixed and all atoms free. Forms were relaxed from many starts and joined by climbing-image elastic bands, in r²SCAN at 420 eV, in 128 sites with one mean-value k-point. The search then went on from its low forms and hops in 432 sites with the Γ point. In all it took 200 relaxations and 241 bands in r²SCAN. r²SCAN's barrier is from single points on the deciding structures, at 520 eV with one mean-value k-point. HSE06's adds to each of those the change from r²SCAN to HSE06 in the 128-site cell, where both relaxed the forms and the bands. HSE06 had no search of its own. The barrier has no spin polarisation. Single points at 420 eV, with the searches' k-points, then tested the lowest form and the highest saddle against r²SCAN's triplet and, if that lay under 2.5 eV above, against a start with opposite spins. Warnings about magnetism can come from those. A charged cell has a uniform background, and no correction, which would nearly cancel in a barrier. There is no zero-point, thermal, spin–orbit or added dispersion term.", "known_errors": "Against measured barriers of interstitials, r²SCAN missed 13 in covalent semiconductors, mostly silicon, by 0.11 eV on average (at worst 0.75 too low); 5 of H, Li and He in TiO₂, SnO₂ and In₂O₃ by 0.42 eV on average (at worst 1.15 too low); and 10 loosely measured ones, most in nitrides, by 0.43 eV on average (at worst 1.15 too low). HSE06 did about as well. None was of a halogen or in HfO₂, ZrO₂ or Al₂O₃, and a measured barrier can include trapping or be along a harder direction. The search can miss a lower form or path. A second one, with other random starts and twice the effort, moved 3 of 97 barriers by over 0.1 eV. VASP, on the same structures, came within 0.02 eV of 18 r²SCAN barriers of closed-shell defects in hosts with a gap, on average, and 0.11 at worst.", "doubts": ["Some of these results are doubtful; see the notes after them."], "migration_barrier_eV": {"r2SCAN": 4.08, "HSE06": 4.18}, "r2SCAN_barrier_is_for_travel": "in all three dimensions", "directions": {"about": "These are r²SCAN's as relaxed, and those by extent count from form A. Directions and planes are in the conventional cell, and stand for their equivalents, which together may span more dimensions than one path does. All but the lowest had a lighter search, and so are upper bounds.", "r2SCAN_barriers_by_extent_of_travel_eV": {"in all three dimensions": 4.04}, "if_it_never_rests_on_a_host_site": {"r2SCAN_barrier_eV": 0.79, "from_a_form_whose_r2SCAN_energy_is_eV": 3.55, "which_is": "Al between the sites. Nearest to the guest are 4 N at 1.71 to 1.87 Å, 1 B at 1.79 Å and 4 B at 2.08 Å."}}, "path": {"about": "Structures and energies here are r²SCAN's as relaxed, before the final single points, and energies count from form A. A letter stands for all of a form's copies by symmetry, and a hop may be taken either way. Up to five of the lowest forms are listed, with those on the path. Other atoms than those named may lie well off their sites.", "forms": {"A": {"r2SCAN_energy_eV": 0.0, "is": "Al on a site of B, with a displaced B atom 2.7 Å from it. Nearest to the guest are 4 N at 1.75 to 1.80 Å."}, "B": {"r2SCAN_energy_eV": 0.79, "is": "Al on a site of B, with a displaced B atom 3.2 Å from it. Nearest to the guest are 4 N at 1.72 to 1.77 Å."}, "C": {"r2SCAN_energy_eV": 1.23, "is": "Al on a site of B, with a displaced B atom 2.8 Å from it. Nearest to the guest are 4 N at 1.75 to 1.77 Å."}, "D": {"r2SCAN_energy_eV": 1.72, "is": "Al on a site of B, with a displaced B atom 2.1 Å from it. Nearest to the guest are 4 N at 1.72 to 1.84 Å and 1 B at 2.09 Å."}, "E": {"r2SCAN_energy_eV": 2.37, "is": "Al on a site of B, with a displaced B atom 2.0 Å from it. Nearest to the guest are 4 N at 1.72 to 1.76 Å and 1 B at 2.00 Å."}}, "hops": [{"hop": 1, "between": ["B", "A"], "largest_moves": "B by 2.7 Å, Al by 2.5 Å and B by 2.2 Å", "r2SCAN_energies_along_it_eV": [0.79, 1.29, 2.59, 3.71, 4.04, 3.38, 1.7, 0.93, 0.0], "is_the_highest": true}, {"hop": 2, "between": ["A", "B"], "largest_moves": "B by 1.9 Å", "r2SCAN_energies_along_it_eV": [0.0, 0.68, 1.33, 1.31, 1.6, 0.79]}], "a_sequence_of_hops_that_repeats": [1, 2], "at_the_highest_saddle": "Nearest to the guest are 6 N at 1.74 to 2.10 Å and 4 B at 1.85 to 1.98 Å."}, "other_spins_with_energies_over_this_lowest_form": [{"unpaired_electrons": 2, "lowest_form_eV": {"r2SCAN_in_the_smaller_cell": 1.28}, "top_of_its_path_eV": {"r2SCAN_in_the_smaller_cell": 4.0}}], "r2SCAN_as_relaxed_by_sites_in_the_supercell_eV": {"128": 3.95, "432": 4.04, "128, for the larger cell's form and saddle": 3.95}, "structures": {"about": "The cells are the host's r²SCAN ones. The atoms are those within 4.5 Å of the guest, in Å from it, as r²SCAN relaxed them. The saddle needn't lie beside the lowest form.", "space_group": "F-43m (216)", "conventional_cell_ang": [[3.61, 0.0, 0.0], [0.0, 3.61, 0.0], [0.0, 0.0, 3.61]], "supercell_ang": [[0.0, 10.829, 10.829], [10.829, 0.0, 10.829], [10.829, 10.829, 0.0]], "lowest_form": ["Al 0.00 0.00 0.00", "N -1.00 1.02 1.02", "N 1.04 -0.99 1.02", "N 1.04 1.02 -0.99", "N -1.21 -0.94 -0.94", "B 0.04 -1.81 1.86", "B 0.04 1.86 -1.81", "B -1.83 0.04 1.87", "B -1.83 1.87 0.04", "B 0.00 1.86 1.86", "B 1.86 0.01 1.86", "B 1.86 1.86 0.01", "B -1.93 -1.82 0.06", "B -1.93 0.06 -1.82", "B 0.74 -1.80 -1.80", "B 1.97 0.12 -1.80", "B 1.98 -1.80 0.12", "B -0.70 -1.88 -1.88", "N -0.89 -2.67 0.91", "N -0.89 0.91 -2.67", "N -0.88 -0.88 2.73", "N -0.88 2.73 -0.88", "N 0.92 0.93 2.73", "N 0.92 2.73 0.93", "N -2.74 -0.88 0.95", "N -2.74 0.95 -0.88", "N 2.74 0.93 0.93", "N 2.80 -0.86 -0.86", "N 1.15 -0.79 -2.72", "N 1.15 -2.72 -0.79", "B 0.03 -3.58 0.03", "B 0.03 0.03 -3.58", "B -3.63 0.03 0.03", "B 0.02 0.03 3.64", "B 0.02 3.64 0.03", "B 3.68 0.04 0.04", "N 0.93 2.75 -2.71", "N 0.93 -2.71 2.75", "N -2.72 2.76 0.93", "N -2.72 0.93 2.76", "N -2.78 -2.73 -0.87", "N -2.78 -0.87 -2.73", "N -0.89 2.75 2.75", "N 2.76 -0.88 2.76", "N 2.76 2.76 -0.88", "N 2.81 0.97 -2.71", "N 2.81 -2.71 0.97", "N -1.15 -2.80 -2.80", "B -1.79 -3.59 1.83", "B -1.79 1.83 -3.59", "B -1.79 -1.78 3.63", "B -1.79 3.64 -1.78", "B -3.62 -1.78 1.85", "B -3.62 1.85 -1.78", "B 1.84 -3.60 1.85", "B 1.84 1.85 -3.60", "B -3.61 1.84 1.84", "B -3.66 -1.79 -1.79", "B 1.83 -1.78 3.65", "B 1.83 3.65 -1.78", "B 3.68 -1.78 -1.78", "B -1.79 1.84 3.64", "B -1.79 3.64 1.84", "B 1.82 1.83 3.64", "B 1.82 3.64 1.83", "B 3.64 1.84 1.84", "B 1.92 -1.78 -3.64", "B 1.92 -3.64 -1.78", "B 3.67 -1.78 1.86", "B 3.67 1.86 -1.78"], "highest_saddle": ["Al 0.00 0.00 0.00", "N -0.30 0.11 1.71", "N 1.78 -0.10 -0.35", "N -0.27 1.82 -0.10", "B -1.21 1.08 0.90", "B 1.27 -1.41 0.30", "N -0.11 -1.92 -0.32", "B 1.11 0.66 -1.46", "N -1.94 -0.07 -0.25", "B -1.09 -1.07 -1.26", "N -0.08 -0.10 -2.09", "B 0.75 0.87 2.50", "B 2.63 0.85 0.66", "B 0.76 2.66 0.69", "N 1.67 1.72 1.55", "B -1.06 -0.94 2.50", "B -1.02 -2.79 0.66", "N 1.77 -1.94 1.57", "B -1.05 2.65 -1.12", "B -2.84 -0.98 0.67", "N -1.92 -1.87 1.55", "B 2.66 -1.09 -1.20", "B 0.85 -2.82 -1.19", "B -2.84 0.85 -1.16", "N -2.07 1.86 1.67", "B -1.02 0.85 -2.97", "N 1.76 1.75 -2.12", "N -1.92 1.73 -2.05", "B 0.84 -1.03 -3.02", "N 1.73 -1.93 -2.12", "N -1.94 -1.91 -2.09", "B 2.60 -0.98 2.45", "N 1.67 -0.07 3.35", "B 0.79 -2.78 2.45", "N 3.50 -0.08 1.54", "N -0.12 -1.86 3.35", "N -0.13 1.78 3.40", "B -1.04 2.71 2.53", "B 2.61 2.64 -1.15", "N -0.13 3.57 1.59", "N 1.68 3.52 -0.25", "N 3.50 1.73 -0.26", "B 2.64 -2.83 0.63", "B -2.89 0.85 2.53", "N -1.97 -0.06 3.40", "N -0.10 -3.68 1.54", "B -2.89 2.70 0.67", "N -3.73 -0.06 1.57", "B 0.79 2.64 -2.98", "N -0.11 3.52 -2.04", "N -1.95 3.57 -0.24", "N 3.58 -1.92 -0.28", "B 2.66 0.81 -3.02", "N 3.55 -0.10 -2.09", "N 1.72 -3.73 -0.27", "N -3.73 1.74 -0.24", "B -2.84 -2.80 -1.15", "N -1.91 -3.68 -0.25", "N -3.73 -1.88 -0.25", "B -1.00 -2.81 -2.99", "B -2.84 -0.97 -2.98", "N -0.11 1.73 -3.86", "N 1.71 -0.09 -3.88", "N -0.10 -3.71 -2.08", "N -3.73 -0.07 -2.06", "N -1.91 -0.07 -3.86", "N -0.11 -1.90 -3.88", "B 0.78 -0.97 4.26", "B 2.59 2.64 2.46", "B -1.03 0.85 4.29"]}, "notes_on_the_results": {"doubts": ["At the highest saddle the closed shell isn't the lowest electronic state. With opposite spins free to part, and no net moment, a single point is lower in r²SCAN by 0.06 eV; in HSE06, on r²SCAN's structure in the smaller cell, by 0.19 eV; in HSE06, at its own highest saddle in the smaller cell, by 0.09 eV. The barrier as calculated is the closed shell's, and so may be too high, though another hop, which wasn't tested, could limit its fall."]}, "warnings_in_any_run_including_those_set_aside": {"cutoff_below_recommended": "The cutoff of 420 eV is below the recommended 500 eV.", "neb_end_point": "The first end point is at least 0.740 eV higher than another geometry on the same side of the energy maximum, so the barrier from this end point is underestimated.", "lost_moment": "An atom or the cell lost its initial magnetic moment.", "changed_spin": "The magnetic moment of an atom or the cell changed by 0.1 Bohr magnetons between two SCF runs.", "neb_electronic_states": "The barrier may be based on energies from two different electronic states.", "barrier_in_doubt": "The path is highest at an end point, so it has no barrier, to the accuracy of force_tolerance."}, "run_times": ["a first look at one charge, with several r²SCAN relaxations side by side, in our DFT code (129 atoms): 148 s on 16 vCPUs (AMD EPYC).", "a stretch of the search, which is many r²SCAN relaxations and elastic bands, in our DFT code, 8 runs (129 to 433 atoms): 1,306 to 7,726 s each on 16 vCPUs (AMD EPYC).", "r²SCAN single point, in our DFT code, 6 runs (129 atoms): 10 to 17 s each on 16 vCPUs (AMD EPYC).", "r²SCAN single point, at the higher cutoff and on the finer mesh, in our DFT code, 2 runs (433 atoms): 64 to 71 s each on 16 vCPUs (AMD EPYC).", "relaxations in r²SCAN and then in HSE06, in our DFT code (129 atoms): 64 s on 16 vCPUs (AMD EPYC).", "elastic bands in r²SCAN and then in HSE06, with their ends' relaxations, in our DFT code (129 atoms): 999 s on 16 vCPUs (AMD EPYC).", "HSE06 single point, in our DFT code (129 atoms): 37 s on 16 vCPUs (AMD EPYC).", "r²SCAN single points that test a closed shell against spin-polarised states, in our DFT code (433 atoms): 235 s on 16 vCPUs (AMD EPYC).", "r²SCAN and HSE06 single points that test a closed shell against spin-polarised states, in our DFT code, 2 runs (129 atoms): 247 to 279 s each on 16 vCPUs (AMD EPYC)."]}